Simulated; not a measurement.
{"formula": "La4N2SeS2", "space_group": "C2/m", "property": "infrared spectrum", "method": {"name": "r²SCAN+rVV10, from the harmonic vibrations at Γ and the Born charges, with the response to a field in r²SCAN", "program": "dft", "known_error": "In our tests of r²SCAN on 200 measured infrared and Raman lines of 41 crystals, half of the frequencies were within 1.6% and nine in ten within 7%, soft ones worst, but no intensity was compared with a measurement."}, "notes": ["By symmetry, the optical modes are 8Ag + 4Bg, seen in Raman spectra alone; and 4Au + 8Bu, seen in infrared spectra alone.", "Only a few kinds of bond are examined in naming a mode's motion, so it may also stretch others.", "The lines are at their harmonic, transverse frequencies. Stability away from Γ wasn't calculated. Intensities are areas, averaged over directions and for a mole of the formula as it's written. A relative one has the largest as 100, and is null where symmetry forbids the line. Brackets give the direction of the field that is absorbed. Only the main shares of the kinetic energy are given.", "The remaining notes are on the crystal's structure and ground state.", "The gap in r²SCAN+rVV10 is typically 20 to 30% too narrow, by our tests."], "caution": "Some of these results are doubtful; see the notes after them.", "structure": {"cell": {"a": 16.32, "b": 3.981, "c": 7.973, "beta": 120.31}, "sites": [["La", "4i", 0.2273, 0, 0.2868], ["La", "4i", 0.4779, 0, 0.6978], ["N", "4i", 0.3281, 0, 0.6271], ["Se", "2a", 0, 0, 0], ["S", "4i", 0.1182, 0, 0.6852]], "relaxed_in": "r²SCAN+rVV10", "starting_structure": "a calculated one from the Alexandria database"}, "values": {"infrared_active_lines": 12, "strongest_line_cm-1": 442, "its_intensity_km_per_mol": 2511, "total_intensity_km_per_mol": 9337, "highest_polar_longitudinal_frequency_cm-1": 593, "lines": [{"frequency_cm-1": 64, "symmetry": "Bu (⊥ b)", "relative_intensity": 1, "raman_active": false, "kinetic_energy": "La 43%, S 30%, Se 24%"}, {"frequency_cm-1": 65, "symmetry": "Bg", "relative_intensity": null, "raman_active": true, "kinetic_energy": "La 83%, S 16%"}, {"frequency_cm-1": 80, "symmetry": "Au (∥ b)", "relative_intensity": 1, "raman_active": false, "kinetic_energy": "La 90%"}, {"frequency_cm-1": 89, "symmetry": "Bu (⊥ b)", "relative_intensity": 8, "raman_active": false, "kinetic_energy": "La 51%, S 45%"}, {"frequency_cm-1": 98, "symmetry": "Ag", "relative_intensity": null, "raman_active": true, "kinetic_energy": "La 97%"}, {"frequency_cm-1": 107, "symmetry": "Ag", "relative_intensity": null, "raman_active": true, "kinetic_energy": "La 96%"}, {"frequency_cm-1": 110, "symmetry": "Bg", "relative_intensity": null, "raman_active": true, "kinetic_energy": "La 100%"}, {"frequency_cm-1": 123, "symmetry": "Bu (⊥ b)", "relative_intensity": 10, "raman_active": false, "kinetic_energy": "Se 68%, La 19%"}, {"frequency_cm-1": 134, "symmetry": "Ag", "relative_intensity": null, "raman_active": true, "kinetic_energy": "S 78%, La 22%"}, {"frequency_cm-1": 150, "symmetry": "Au (∥ b)", "relative_intensity": 3, "raman_active": false, "kinetic_energy": "Se 55%, S 43%"}, {"frequency_cm-1": 155, "symmetry": "Bg", "relative_intensity": null, "raman_active": true, "kinetic_energy": "S 83%, La 16%"}, {"frequency_cm-1": 158, "symmetry": "Au (∥ b)", "relative_intensity": 35, "raman_active": false, "kinetic_energy": "S 47%, La 27%, Se 26%"}, {"frequency_cm-1": 169, "symmetry": "Ag", "relative_intensity": null, "raman_active": true, "kinetic_energy": "La 88%"}, {"frequency_cm-1": 173, "symmetry": "Bu (⊥ b)", "relative_intensity": 23, "raman_active": false, "kinetic_energy": "Se 53%, S 26%, La 20%"}, {"frequency_cm-1": 190, "symmetry": "Bu (⊥ b)", "relative_intensity": 11, "raman_active": false, "kinetic_energy": "La 62%, Se 19%, S 18%"}, {"frequency_cm-1": 203, "symmetry": "Ag", "relative_intensity": null, "raman_active": true, "kinetic_energy": "La 89%"}, {"frequency_cm-1": 207, "symmetry": "Bu (⊥ b)", "relative_intensity": 26, "raman_active": false, "kinetic_energy": "S 47%, La 43%"}, {"frequency_cm-1": 228, "symmetry": "Ag", "relative_intensity": null, "raman_active": true, "kinetic_energy": "S 95%"}, {"frequency_cm-1": 323, "symmetry": "Au (∥ b)", "relative_intensity": 82, "raman_active": false, "kinetic_energy": "N 95%", "motion": "stretches La–N"}, {"frequency_cm-1": 373, "symmetry": "Ag", "relative_intensity": null, "raman_active": true, "kinetic_energy": "N 97%", "motion": "stretches La–N"}, {"frequency_cm-1": 380, "symmetry": "Bg", "relative_intensity": null, "raman_active": true, "kinetic_energy": "N 100%", "motion": "stretches La–N"}, {"frequency_cm-1": 442, "symmetry": "Bu (⊥ b)", "relative_intensity": 100, "raman_active": false, "kinetic_energy": "N 93%", "motion": "stretches La–N"}, {"frequency_cm-1": 503, "symmetry": "Bu (⊥ b)", "relative_intensity": 71, "raman_active": false, "kinetic_energy": "N 92%", "motion": "stretches La–N"}, {"frequency_cm-1": 574, "symmetry": "Ag", "relative_intensity": null, "raman_active": true, "kinetic_energy": "N 96%", "motion": "stretches La–N"}]}, "ground_state": {"method": "r²SCAN+rVV10", "program": "dft", "energy_above_hull_meV_per_atom": 95, "magnetic_order": "none"}, "notes_on_the_results": {"notes": ["The second strongest line, at 323 cm⁻¹, is 82% as strong as the strongest, so a small error could make them change places.", "The Born charges, as means over directions and each element's atoms, are 3.90 for La, −3.80 for N, −2.54 for Se and −2.72 for S. A line's dipole needn't follow from the mean Born charges, since their principal values run from 2.93 to 4.75 for La, from −4.91 to −2.74 for N, from −3.36 to −1.69 for Se and from −3.14 to −2.05 for S."]}, "run_times": {"this_property": ["r²SCAN+rVV10 finite-difference Γ-point phonons with their ground state (9 atoms, 108 k-points): 1.7 min on 16 vCPUs (Intel Xeon).", "r²SCAN DFPT permittivity and Born charges with their ground state (9 atoms, 108 k-points, further k-points of its own for the field's response): 70 s on 16 vCPUs (Intel Xeon).", "Together these used 45 vCPU-minutes."]}}